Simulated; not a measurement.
{"formula": "BiSI", "space_group": "Pnma", "property": "relaxed structure and ground state", "method": {"name": "B3LYP", "program": "dft", "in_general": "The crystal is relaxed with density functional theory in a plane-wave PAW code, using B3LYP, a hybrid functional that was fitted to molecules, with a fifth of exact exchange, with spin. DFT starts from a learned potential's guess (PET-MAD or PET-OMat) where that lies near the starting structure, and from the starting structure too where the guess goes far. A few collinear magnetic orders are tried wherever a moment survives, and the relaxation keeps the starting symmetry unless such an order lowers it. All this is at 0 K, for perfectly ordered crystals, without zero-point energy, spin–orbit coupling, a Hubbard U or long-range dispersion forces. Here r²SCAN relaxes each crystal first and searches its magnetic orders. B3LYP then relaxes it again on a coarser k-mesh, and its energy is corrected to the usual mesh by the change that r²SCAN shows between the two. In HSE06, where we tested it, that leaves an error of about 2 meV per atom in an insulator, and up to 20 in a metal. Where both functionals give a crystal no moments and a gap of over 0.15 eV, and r²SCAN shows that the coarser mesh displaces its structure, that is corrected in the same way.", "caveats": ["Spin–orbit coupling, which is left out, may narrow this gap. In our tests on 266 insulators with bismuth, pooled over methods from PBE and r²SCAN to hybrids and G₀W₀, it took 0.45 eV off the gap in the median, and up to 1.7."]}, "caution": "Some of these results are doubtful; see the notes after them.", "structure": {"cell": {"a": 9.537, "b": 4.299, "c": 12.412}, "sites": [["Bi", "4c", 0.0758, 0.25, 0.1204], ["S", "4c", 0.3444, 0.25, 0.4867], ["I", "4c", 0.5548, 0.25, 0.7848]], "relaxed_in": "B3LYP", "starting_structure": "a measured one from the Crystallography Open Database", "before_relaxation": {"space_group": "Pnma", "cell": {"a": 8.46, "b": 4.14, "c": 10.15}, "sites": [["Bi", "4c", 0.13, 0.25, 0.127], ["S", "4c", 0.325, 0.25, 0.46], ["I", "4c", 0.48, 0.25, 0.82]]}}, "values": {"volume_Å3_per_atom": 42.41, "density_g_per_cm3": 4.8, "formation_energy_eV_per_atom": -0.418, "band_gap_eV": 2.98, "least_direct_gap_eV": 3.11, "magnetic_order": "none"}, "measured": ["Measured at an unlisted temperature: a = 8.460 Å, b = 4.140 Å and c = 10.150 Å (Dönges, Zeitschrift für anorganische und allgemeine Chemie 263, 112, 1950; COD 1535800). The relaxed volume is 43.1% larger. In the measured cell, the relaxed fractional coordinates put every atom within 0.73 Å of its measured place."], "notes_on_the_results": {"notes": ["Relaxed BiSI: space group Pnma, 12 atoms in the primitive cell, 42.41 Å³ per atom, 4.80 g/cm³", "Neighbours: Bi has 3 S (1 at 2.58 and 2 at 2.82 Å) and 2 I at 3.22 Å [BiS₃I₂ square pyramid]. S has 3 Bi (1 at 2.58 and 2 at 2.82 Å). I has 2 Bi at 3.22 Å (84° apart). The shortest Bi–Bi distance is 3.95 Å.", "The strongest bonds, judged by their lengths, form chains, and the shortest contact between those is S–I at 3.96 Å.", "DFT ends in this structure both from the starting structure and from a learned potential's guess.", "Formation energy: −0.418 eV per atom, from rhombohedral Bi (space group R-3m), orthorhombic S₈ (space group Fddd) and solid I₂ (space group Cmce).", "Magnetism: no moments.", "r²SCAN had relaxed the crystal to 32.75 Å³ per atom.", "Band gap (B3LYP): 2.98 eV, indirect, from a point near k = (0.42, 0.14, 0) to Γ. The least direct gap is 3.11 eV, at Γ. Spin–orbit coupling, which is left out, may narrow this gap. In our tests on 266 insulators with bismuth, pooled over methods from PBE and r²SCAN to hybrids and G₀W₀, it took 0.45 eV off the gap in the median, and up to 1.7. On this structure r²SCAN's gap is 2.24 eV, and its least direct gap is 2.32 eV. Here k is in the reciprocal axes of the conventional cell."], "on_the_method": {"caveats": ["Its layers, chains or molecules are all but unbound in this functional, so its volume probably depends on where the relaxation stopped."]}}, "run_times": {"this_calculation": ["r²SCAN single point, 4 runs (12 atoms): from 8 s (12 k-points) to 20 s (84 k-points) on 4 vCPUs (Intel Xeon), summing to 66 s.", "r²SCAN relaxation, 3 runs (12 atoms): from 15 s (16 k-points, 6 steps) to 53 s (36 k-points, 9 steps) on 4 vCPUs (Intel Xeon), summing to 87 s.", "r²SCAN relaxation (12 atoms, 108 k-points, 2 steps): 17 s on 16 vCPUs (Intel Xeon).", "B3LYP relaxation, 2 runs (12 atoms): 51 s (12 k-points, 2 steps) and 89 s (20 k-points, 10 steps) on 16 vCPUs.", "r²SCAN single point with band energies (12 atoms, 20 k-points, bands at 55 k-points): 13 s on 16 vCPUs (AMD EPYC).", "r²SCAN single point with band energies (12 atoms, 20 k-points, bands at 28 k-points): 17 s on 4 vCPUs (Intel Xeon).", "B3LYP single point with band energies (12 atoms, 24 k-points, bands at 4 k-points): 20 s on 32 vCPUs (AMD EPYC).", "Together these used 67 vCPU-minutes."]}}